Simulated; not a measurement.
{"formula": "BaYb2NiO5", "space_group": "Immm", "property": "electric field gradients and quadrupole couplings", "method": {"name": "r²SCAN+U (U = 2.4 eV on Ni)", "program": "our DFT code", "known_error": "In our tests on 74 crystals, none a known magnet or with a U, 83 quadrupole couplings lay typically 10% from the measured ones, but small ones can be far off, and in four salts with nearly degenerate d orbitals Fe's Mössbauer splittings were mostly 1.6 to 3 times too large."}, "notes": ["The gradients are for atoms at rest. Vzz is the tensor's principal value of largest size. A coupling is the size of eQVzz/h, for the isotope's tabulated quadrupole moment Q (Stone, IAEA, INDC(NDS)-0833, 2021). A site's number counts its element's sites in the structure's order.", "Spin–orbit coupling is left out, which can move the gradients at and beside Yb. In our tests it moved some heavy elements' by next to nothing, and Bi's in Bi₂Se₃ by over half.", "The gradient at Ni is less sure than the known error says. In our repeats of gradients over 0.3 × 10²¹ V/m² that passed our other checks, our DFT code's and VASP's sizes differed by over a quarter at 17 of 48 sites of Ni and 12 of 44 of Ir, against 4% of all others.", "The remaining notes are on the crystal's structure and ground state.", "A real form can lie above another if it is made at high pressure or temperature. DFT can also misrank two forms, as r²SCAN puts rutile above anatase, and hcp Co above bcc.", "r²SCAN binds trivalent Yb too weakly, by about 0.6 eV for each Yb atom beyond its usual error, and divalent YbCl₂ by 0.4, in our tests against measurement. It also puts Yb's filled 4f levels too high, which narrows the gap of a compound of divalent Yb or closes it.", "Beside the open 4f shell of trivalent Ce, Eu or Yb, the gap in r²SCAN+U usually opens at the 4f levels, and was 4 to 8 times too narrow in our tests on five oxides.", "r²SCAN+U can choose the wrong magnetic order, or give one to a crystal that really has none."], "caution": "Some of these results are doubtful; see the notes after them.", "structure": {"cell": {"a": 3.748, "b": 5.688, "c": 11.195}, "sites": [["Ba", "2a", 0, 0, 0], ["Yb", "4j", 0.5, 0, 0.2968], ["Ni", "2c", 0.5, 0.5, 0], ["O", "2d", 0.5, 0, 0.5], ["O", "8l", 0, 0.2394, 0.3496]], "relaxed_in": "r²SCAN+U (U = 2.4 eV on Ni)", "starting_structure": "a measured one from the Crystallography Open Database"}, "values": {"sites": {"Ba": {"Vzz_1e21_V_per_m2": -11.1, "asymmetry": 0.7, "isotope": "137Ba", "quadrupole_coupling_size_MHz": 63.2, "highest_NQR_line_MHz": 34.1}, "Yb": {"Vzz_1e21_V_per_m2": null}, "Ni": {"Vzz_1e21_V_per_m2": -12.9, "asymmetry": 0.03, "isotope": "61Ni", "quadrupole_coupling_size_MHz": 50.5, "highest_NQR_line_MHz": 25.2}, "O1": {"Vzz_1e21_V_per_m2": 5.25, "asymmetry": 0.14, "Vzz_axis": "along a (towards a neighbouring Ni)", "isotope": "17O", "quadrupole_coupling_size_MHz": 3.25, "highest_NQR_line_MHz": 0.971}, "O2": {"Vzz_1e21_V_per_m2": 1.59, "asymmetry": 0.8, "isotope": "17O", "quadrupole_coupling_size_MHz": 0.984, "highest_NQR_line_MHz": 0.269}}}, "ground_state": {"method": "r²SCAN+U", "program": "our DFT code", "energy_above_hull_meV_per_atom": 21, "magnetic_order": "antiferromagnetic"}, "notes_on_the_results": {"notes": ["In 10²¹ V/m², Vzz comes out as −13.1 (asymmetry 0.45) at Yb. That isn't given as a value, since the f shell may be partly filled, and this calculation can't be relied on for which of its orbitals are filled.", "By Löwdin's projections, O1's p orbital along the axis of Vzz holds 1.65 electrons, and the two across it 1.73 each on average; O2's p orbital along the axis of Vzz holds 1.66 electrons, and the two across it 1.68 each on average. These counts move charge from anions to cations, so they compare only between sites with like neighbours, and to about 0.03 electron. In our tests an imbalance of under 0.2 electron followed the gradient poorly.", "The gradients are those of the magnetic state, whose order, uneven filling of the orbitals or slight distortion can give a site a gradient or an asymmetry that the structure's symmetry forbids. Where it makes a site's atoms differ, the largest is given. Vzz runs from +1.29 to +1.59 at O2. An NQR line leaves out the hyperfine field of that order, which would split it.", "Where the asymmetry is near 1, Vzz's sign and axis say little.", "The remaining notes are on the crystal's structure and ground state.", "Another structure of this formula, a measured one (COD 1006038) in space group Pnma, lies 21 meV per atom below the crystal.", "The electrons with a U may settle in several states, and this is the lowest that a search found in this cell."]}, "run_times": {"this_property": ["Our DFT code, r²SCAN+U single point with electric field gradients (18 atoms, 240 k-points, spin-polarised): 7.0 min on 32 vCPUs (AMD EPYC).", "Our DFT code, r²SCAN+U single point (18 atoms, 240 k-points, spin-polarised): 3.6 min on 32 vCPUs (AMD EPYC).", "Together these used 5.6 vCPU-hours."]}}